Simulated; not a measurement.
{"formula": "ZnO", "space_group": "P6_3mc", "property": "Raman spectrum", "method": {"name": "harmonic modes at Γ, from force constants, Born charges and Raman tensors by perturbation theory in r²SCAN, with Placzek's formula for a powder's areas at 532 nm and 300 K, off resonance", "program": "The DFT code for the Raman tensors for the vibrations, the Born charges and the permittivity for the crystal's structure, with our own scripts for the modes, their symmetries and their areas", "known_error": "In our tests on 40 insulators, half of 110 measured Raman lines were met within 1.4%, and nine in ten within 7%; the line of largest area was the one that is measured strongest in 8 of 10 crystals (whose spectra we took from memory), and no efficiency was set against a measured one."}, "notes": ["Strongest means of largest area. Widths aren't calculated, and a narrow line may stand taller.", "Only a few kinds of bond are examined in naming a mode's motion, so it may also stretch others.", "Polar modes are given at their transverse frequencies, with only the Raman area that is scattered within about 15 cm⁻¹ of those. Their longitudinal and oblique waves scatter at other frequencies, and are left out of the lines, the total and the shares.", "Stability away from Γ wasn't calculated.", "The remaining notes are on the crystal's structure and ground state.", "A crystal with this formula and space group has been made, but this one began from another, predicted structure, and needn't have the same arrangement of atoms.", "The gap of an oxide of Zn, Cd, In or tetravalent Sn in r²SCAN is often half the real one."], "caution": "Some of these results are doubtful; see the notes after them.", "structure": {"cell": {"a": 3.223, "c": 20.989}, "sites": [["Zn", "2a", 0, 0, 0], ["Zn", "2b", "1/3", "2/3", 0.1251], ["Zn", "2b", "1/3", "2/3", 0.3749], ["Zn", "2b", "1/3", "2/3", 0.7501], ["O", "2a", 0, 0, 0.094], ["O", "2b", "1/3", "2/3", 0.2191], ["O", "2b", "1/3", "2/3", 0.469], ["O", "2b", "1/3", "2/3", 0.8439]], "relaxed_in": "r²SCAN", "starting_structure": "a calculated one from the Open Quantum Materials Database"}, "values": {"lines_allowed_by_symmetry": 22, "strongest_line_cm-1": 83, "strongest_line_percent_of_area": 37, "strongest_line_efficiency_1e-9_per_cm_per_sr": 7.1, "total_efficiency_1e-9_per_cm_per_sr": 19, "lines": [{"frequency_cm-1": 38, "symmetry": "E2", "area_percent_of_strongest": null, "kinetic_energy_and_motion": "Zn 81%, O 19%"}, {"frequency_cm-1": 38, "symmetry": "E2", "area_percent_of_strongest": null, "kinetic_energy_and_motion": "Zn 81%, O 19%"}, {"frequency_cm-1": 66, "symmetry": "E1", "area_percent_of_strongest": "<1", "kinetic_energy_and_motion": "Zn 84%, O 16%"}, {"frequency_cm-1": 67, "symmetry": "E1", "area_percent_of_strongest": 3, "kinetic_energy_and_motion": "Zn 84%, O 16%"}, {"frequency_cm-1": 82, "symmetry": "E2", "area_percent_of_strongest": 8, "kinetic_energy_and_motion": "Zn 85%"}, {"frequency_cm-1": 83, "symmetry": "E2", "area_percent_of_strongest": 100, "kinetic_energy_and_motion": "Zn 85%"}, {"frequency_cm-1": 88, "symmetry": "E1", "area_percent_of_strongest": 3, "kinetic_energy_and_motion": "Zn 86%"}, {"frequency_cm-1": 187, "symmetry": "A1", "area_percent_of_strongest": "<1", "kinetic_energy_and_motion": "Zn 88%"}, {"frequency_cm-1": 188, "symmetry": "A1", "area_percent_of_strongest": 14, "kinetic_energy_and_motion": "Zn 88%"}, {"frequency_cm-1": 263, "symmetry": "A1", "area_percent_of_strongest": 3, "kinetic_energy_and_motion": "Zn 98%"}, {"frequency_cm-1": 387, "symmetry": "A1", "area_percent_of_strongest": 27, "kinetic_energy_and_motion": "O 80%, Zn 20%; stretches Zn–O"}, {"frequency_cm-1": 392, "symmetry": "E1", "area_percent_of_strongest": 18, "kinetic_energy_and_motion": "O 80%, Zn 20%; stretches Zn–O"}, {"frequency_cm-1": 397, "symmetry": "E2", "area_percent_of_strongest": 4, "kinetic_energy_and_motion": "O 81%, Zn 19%; stretches Zn–O"}, {"frequency_cm-1": 399, "symmetry": "E2", "area_percent_of_strongest": 65, "kinetic_energy_and_motion": "O 81%, Zn 19%; stretches Zn–O"}, {"frequency_cm-1": 411, "symmetry": "E1", "area_percent_of_strongest": "<1", "kinetic_energy_and_motion": "O 84%, Zn 16%; stretches Zn–O"}, {"frequency_cm-1": 413, "symmetry": "E1", "area_percent_of_strongest": "<1", "kinetic_energy_and_motion": "O 84%, Zn 16%; stretches Zn–O"}, {"frequency_cm-1": 424, "symmetry": "E2", "area_percent_of_strongest": 6, "kinetic_energy_and_motion": "O 85%; stretches Zn–O"}, {"frequency_cm-1": 425, "symmetry": "E2", "area_percent_of_strongest": 7, "kinetic_energy_and_motion": "O 85%; stretches Zn–O"}, {"frequency_cm-1": 429, "symmetry": "E1", "area_percent_of_strongest": "<1", "kinetic_energy_and_motion": "O 86%; stretches Zn–O"}, {"frequency_cm-1": 551, "symmetry": "A1", "area_percent_of_strongest": "<1", "kinetic_energy_and_motion": "O 98%; stretches Zn–O"}, {"frequency_cm-1": 557, "symmetry": "A1", "area_percent_of_strongest": 7, "kinetic_energy_and_motion": "O 88%; stretches Zn–O"}, {"frequency_cm-1": 560, "symmetry": "A1", "area_percent_of_strongest": 6, "kinetic_energy_and_motion": "O 88%; stretches Zn–O"}], "optical_modes_by_where_symmetry_allows_them": {"Raman": "8E2", "Raman and infrared": "7A1 + 7E1", "neither Raman nor infrared": "8B1"}, "mean_electronic_permittivity": 4.48}, "measured": ["Measured on ZnO (wurtzite, P63mc): electronic permittivity 4.", "Measured on ZnO (wurtzite, P63mc): electronic permittivity 3.75.", "Measured on ZnO (wurtzite, P63mc): electronic permittivity 3.7 (298 K)."], "ground_state": {"method": "r²SCAN", "program": "dft", "energy_above_hull_meV_per_atom": 7, "magnetic_order": "none"}, "notes_on_the_results": {"notes": ["Its lines under 50 cm⁻¹ aren't counted among the strongest, in the shares or in the efficiencies. They lie close to the laser's own line, and their areas go nearly as the inverse square of an unsure frequency. As calculated, and in percent of the strongest line above 50 cm⁻¹, those areas are 600 at 38 and 126 at 38 cm⁻¹.", "The line at 399 cm⁻¹ is 65% as strong as the strongest, so the calculation's error could make them change places.", "For the three strongest lines above 50 cm⁻¹, the sites with at least 15% of the kinetic energy are: Zn3 (41%) and Zn4 (31%) in the E2 line at 83 cm⁻¹; O2 (36%), O4 (28%) and O1 (16%) in the E2 line at 399 cm⁻¹; O3 (21%), O2 (21%), O1 (20%) and O4 (19%) in the A1 line at 387 cm⁻¹. An element's sites are numbered in the structure's order.", "With a least direct gap of only 1.15 eV in r²SCAN, the Raman strengths are rough, and in our test a gap of 1.2 eV gave ZnO the wrong strongest line. They grow fast as a gap narrows, so any error in the gap shows in them, and a laser of 2.33 eV that is near the real gap, or above it, gives other strengths, by resonance.", "The structure was relaxed with older ones. The vibrations, the Born charges and the permittivity have the older ones too.", "The remaining notes are on the crystal's structure and ground state.", "The crystal lies 7 meV per atom above another structure of this formula, a measured one (COD 2300450) in space group P6_3mc too but with its atoms arranged differently."]}, "run_times": {"this_property": ["r²SCAN DFPT Γ-point phonons, permittivity and Born charges with their ground state (16 atoms, 200 k-points, further k-points of its own for the field's response): 96 s on 16 vCPUs (AMD EPYC).", "r²SCAN DFPT Raman tensors and χ⁽²⁾ with their ground state (16 atoms, 98 k-points, further k-points of its own for the field's response): 3.8 min on 16 vCPUs (Intel Xeon).", "Together these used 86 vCPU-minutes."]}}